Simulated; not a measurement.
{"formula": "TiF", "space_group": "R-3m", "property": "optical response and colour of a metal", "method": {"name": "r²SCAN+U+rVV10 (U = 1.4 eV on Ti)", "program": "dft", "known_error": "In our tests on 21 metals, its reflectance near 633 nm missed the measured one by 4 percentage points in the median, but by 19 to 28 in copper, TiN and AuAl₂, and in an earlier test by 38 in VN."}, "notes": ["The spectrum is that of independent particles, without local fields or spin–orbit coupling. The free electrons' damping isn't calculated, but taken as 0.1 eV. The transitions between bands are smeared by 0.1 eV, and their lifetimes, which would smooth peaks and dips, are left out.", "A reflectance is a flat surface's at normal incidence, and the colour is that of its mirror reflection in daylight. They and ε are means over polarisations. The film is free-standing and has that mean ε, and the sunlight is AM1.5G. The sphere is far smaller than the wavelength, and a value for a range is a mean over photon energy. The dip is the lowest clear local minimum from 390 to 750 nm, and its place is only rough.", "These are the figures of the magnetic order that is given, and can change much with that order. The plasma energy and colour can be far off if the moments are false. Local fields would change ε most for light polarised perpendicular to its layers.", "The remaining notes are on the crystal's structure and ground state.", "r²SCAN+U+rVV10 can choose the wrong magnetic order, or give one to a crystal that really has none.", "A U can give moments to a compound with one d electron that really has none, as it does the metal SrVO₃, and VO₂, whose ions really pair."], "caution": "Some of these results are doubtful; see the notes after them.", "values": {"unscreened_plasma_energy_of_free_electrons_eV": null, "polarisation_of_plasmon_and_onset": "none, as they are those of the mean ε", "lowest_plasmon_eV": null, "interband_onset_eV": null, "reflectance_percent": {"450 nm": 41, "550 nm": 37, "633 nm": 41, "650 nm": 40}, "permittivity_at_633_nm": {"ε1": 11, "ε2": 13}, "dip_in_reflectance": {"wavelength_nm": 520, "reflectance_percent": 36}, "interband_ε2": {"0.5 eV": 9.6, "0.75 eV": 6.7, "1 eV": 5.4, "1.25 eV": 4.8, "1.5 eV": 5.3, "2 eV": 13, "3 eV": 11, "5 eV": 4.3}, "colour_CIELAB": {"L*": 68, "a*": 5, "b*": -6, "C*": 8}, "sunlight_absorbed_by_an_opaque_piece_percent": 63, "daylight_through_a_10_nm_film_percent": 37, "width_of_hyperbolic_range_eV": 0.0, "absorption_of_a_small_sphere_in_water_um2_per_um3": {"400 to 700 nm": 14, "700 to 1350 nm": 3.3}, "mean_interband_ε2_from_800_to_2500_nm": 6.0}, "structure": {"cell": {"a": 2.978, "c": 20.942}, "sites": [["Ti", "6c", 0, 0, 0.2207], ["F", "6c", 0, 0, 0.3878]], "relaxed_in": "r²SCAN+U+rVV10 (U = 1.4 eV on Ti)", "starting_structure": "a calculated one from the Alexandria database"}, "ground_state": {"method": "r²SCAN+U+rVV10", "program": "dft", "energy_above_hull_meV_per_atom": 289, "magnetic_order": "antiferromagnetic"}, "notes_on_the_results": {"notes": ["In this method it is a semimetal, whose few free carriers depend on how the Fermi level is smeared. Their plasma energy comes out about 0.4 eV (0.5 across c and 0.0 along c), which is too rough to count as a value, and the plasmon gets none either.", "Up to 8 eV, the mean ε₂ of the transitions between bands has 5 peaks, of which the lowest in energy and the most prominent are 13 at 2.0 eV, 14 at 2.8 eV, 12 at 3.5 eV and 4.1 at 6.5 eV. It is already over 1 at 0.3 eV, the lowest energy that is looked at, so no onset is given.", "At 633 nm, depending on the polarisation, it reflects 38% across c and 46% along c, a contrast of 9 points by the unrounded values.", "Between 0.5 and 5 eV, a small sphere of it in water absorbs with its most prominent peak at 4.40 eV, where its cross-section for each volume is 122 μm² per μm³ and ε is −2.3 + 3.3i. The sphere's plasmon needs ε₁ near −3.5 and a small ε₂.", "From 6.53 eV to 7.40 eV, ε₁ is negative for one polarisation and positive for another, and that is the widest of several such stretches. But to count as hyperbolic it has to be larger in size than ε₂ in both, and no such range is 0.05 eV wide. Within that stretch it comes nearest at 7.04 eV, where ε is −1.2 + 1.7i across c and 2.0 + 0.61i along c.", "The remaining notes are on the crystal's structure and ground state.", "The lowest calculated mixture of competing phases rests on the fitted energy of Ti, with which that metal's compounds are usually off by 0.1 eV for each of its atoms, and seldom by over 0.3. Alloys and other metal-rich compounds of Ti are left out in r²SCAN+U+rVV10, and one of them might lower the mixture.", "The crystal comes out as a metal with its U, which suits insulators: a U favours moments, and an order of charges or orbitals that would open a gap can be missed."]}, "run_times": {"this_property": ["r²SCAN+U+rVV10 single point with independent-particle optics (4 atoms, 5,400 k-points, 47 bands, k·p interpolation between the k-points, spin-polarised): 44 s on 16 vCPUs (AMD EPYC)."]}}